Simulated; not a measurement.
{"formula": "FePd2Se2", "space_group": "Ibam", "property": "magnetocrystalline anisotropy and orbital moments", "method": {"name": "r²SCAN with spin–orbit coupling, in the projected form, by second variation, summed by tetrahedra", "program": "dft", "known_error": "On 20 ferromagnetic metals in our tests, given their measured structures and orders, it had the measured easy direction for 16 and the anisotropy constant within a factor of two for 10, but another order can reverse its sign. r²SCAN has no unique form for spins that can tilt. On 60 random magnets with small cells, in the DFT code but with smearing, older PAW data and coarser k-meshes, the spin–orbit part in its multicollinear form, which we trust less, differed from the projected form's by a median of 21%, and had the other sign for 6. In the projected form, second variation came within 10% of self-consistent runs for 56 of the 58 of those that had both."}, "notes": ["In the calculated order, spins are opposed in half of the Fe–Fe pairs at 2.49 Å. The real crystal's pattern can be another.", "The anisotropy is for 0 K, and includes the dipolar energy. We haven't tested the orbital moments against measurements.", "The remaining notes are on the crystal's structure and ground state.", "r²SCAN can give a metal moments that are too large, or that the real one lacks, and can choose the wrong order."], "caution": "Some of these results are doubtful; see the notes after them.", "structure": {"cell": {"a": 6.145, "b": 10.889, "c": 4.985}, "sites": [["Fe", "4a", 0, 0, 0.25], ["Pd", "8j", 0.1248, 0.3907, 0], ["Se", "8j", 0.2184, 0.1453, 0]], "relaxed_in": "r²SCAN", "starting_structure": "a calculated one from the Materials Project"}, "values": {"anisotropy_constant_MJ_per_m3": 0.11, "anisotropy_energy_meV_per_magnetic_atom": 0.059, "easy_axis": "[1 0.10 0.03]", "hard_axis": "[0 −0.06 1]", "direction_is_clear_of_the_k_point_error": true, "orbital_moments_μB": {"spins along [1 0.10 0.03]": {"Fe": 0.057, "Pd": 0.008}, "spins along [−0.31 1 0.28]": {"Fe": 0.041, "Pd": 0.008}}}, "ground_state": {"method": "r²SCAN", "program": "dft", "energy_above_hull_meV_per_atom": 90, "magnetic_order": "antiferromagnetic"}, "notes_on_the_results": {"notes": ["Spin–orbit coupling is added to the collinear state by second variation. In r²SCAN the spin moments within atomic spheres are Fe ±2.76; Pd ±0.08 and ±0.04 μB.", "The easiest direction is [1 0.10 0.03]. Spins along [−0.31 1 0.28] cost 0.059 meV per magnetic atom more, and along [0 −0.06 1], the hardest, 0.377. The barrier between the first two is K = 0.113 MJ/m³, to within about 0.047 from the k-points and how they are summed. The order has less symmetry than the crystal, and this is for the domain whose spins are reversed by the shortest step along [1 1 −1] and kept by that along [111].", "In meV per magnetic atom, the energy along [−0.31 1 0.28] less that along [1 0.10 0.03] is made of +0.0117 from spin–orbit coupling in second variation with smearing, +0.0488 from removing the smearing and −0.0017 from the dipolar fields between the atoms (without a sample's shape). Half the change in each element's spin–orbit energy is Fe +0.0241, Pd −0.2322, Se +0.2047. That splits what two elements cause together equally between them, and would add up to the first part if second order were exact. The shares leave out what removing the smearing adds, so they are at best a rough guide to which element causes the anisotropy.", "Orbital moments are means over a site's atoms, projected on orthogonalised (Löwdin) atomic orbitals, in second variation, and positive where parallel to the atom's spin.", "The elements' parts nearly cancel, so second variation may be far off a self-consistent result.", "The dipolar part is summed over the spin density of the run without spin–orbit coupling. It leaves out each atom's field on itself, taking an atom to be all the points that lie nearest to it.", "In its projected form, r²SCAN sees the spin density only along the direction that is being tested, so a tilt of the spins away from that direction has no exchange field.", "The finest k-mesh has 1,152 points. The directions' energies are summed on it by tetrahedra, which have no smearing but converge more slowly with the k-mesh. The density, the spin and orbital moments and the elements' shares have a Gaussian smearing of 0.1 eV. The PAW data and the cutoff, of 561 eV, are the defaults of the DFT code.", "The remaining notes are on the crystal's structure and ground state.", "In its magnetic order, a distortion strains the crystal by up to 0.5% and shifts atoms by up to 0.06 Å, which is averaged out in the structure that is given."]}, "run_times": {"this_property": ["r²SCAN single point (20 atoms, 144 k-points, spin-polarised): 38 s on 16 vCPUs (Intel Xeon).", "NumPy and SciPy, dipolar sum over the spin density: 5 s on 16 vCPUs (Intel Xeon).", "r²SCAN single point with force-theorem magnetic anisotropy, continued from the converged state (20 atoms, 144 k-points, 1,152-point k-mesh for the non-self-consistent bands, spin-polarised): 18 min on 16 vCPUs (Intel Xeon).", "Together these used 5.0 vCPU-hours."]}}